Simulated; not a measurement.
{"formula": "BaLaAuTeS2", "space_group": "Cmcm", "property": "band gap", "method": {"name": "HSE06, without phonons or spin–orbit coupling, but for the values that name the coupling", "program": "dft", "known_error": "In our tests on 150 semiconductors to which it gave 1 to 4 eV, HSE06 missed the measured gap by 0.3 eV on average, and was up to about 1 eV too narrow in ionic ones."}, "notes": ["HSE06's band edges were sought on its k-mesh, at points where the ground state's bands lie at or near their edges, and where its own levels pointed to a narrower gap. So a place that symmetry doesn't fix is usually taken from those bands, and is only rough.", "The change that spin–orbit coupling makes to the gap is from HSE06 made self-consistent with it.", "In our tests on 16 gaps under 4 eV, HSE06 with the coupling was 0.2 eV narrower than measured on average, and it can be 1 eV narrower in an ionic crystal.", "Coordinates of k are in the reciprocal axes of the conventional cell."], "structure": {"cell": {"a": 4.263, "b": 14.684, "c": 11.426}, "sites": [["Ba", "4c", 0, 0.2158, 0.25], ["La", "4a", 0, 0, 0], ["Au", "4c", 0, 0.5202, 0.25], ["Te", "4c", 0, 0.8991, 0.25], ["S", "8f", 0, 0.3762, 0.5737]], "relaxed_in": "r²SCAN+rVV10", "starting_structure": "a calculated one from the Open Quantum Materials Database"}, "values": {"band_gap_eV": 1.7, "gap_type": "indirect, but nearly direct", "valence_top_at": "zone-boundary point k = (0, 1, 0)", "conduction_bottom_at": "near k = (0, 0.67, 0)", "least_direct_gap_eV": 1.72, "least_direct_gap_at": "near k = (0, 0.67, 0)", "band_gap_with_spin_orbit_eV": 1.65, "least_direct_gap_with_spin_orbit_eV": 1.67}, "ground_state": {"method": "r²SCAN+rVV10", "program": "dft", "energy_above_hull_meV_per_atom": 115, "band_gap_eV": 1.31, "band_gap_with_spin_orbit_eV": 1.28, "magnetic_order": "none"}, "notes_on_the_results": {"notes": ["At their nearest, the two edges' k-points lie 0.14 Å⁻¹ apart."]}, "run_times": {"this_property": ["HSE06 single point with band energies (12 atoms, 81 k-points, bands at 3 k-points): 24 s on 32 vCPUs (AMD EPYC).", "HSE06 single point with band energies (12 atoms, 12 k-points, bands at 1 k-point): 15 s on 16 vCPUs (AMD EPYC).", "HSE06+SOC single point with band energies (12 atoms, 12 k-points, bands at 1 k-point): 63 s on 16 vCPUs (AMD EPYC).", "Together these used 34 vCPU-minutes."]}}